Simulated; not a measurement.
{"formula": "Hf4Co2IrCu", "space_group": "R-3m", "property": "Mössbauer parameters", "of": {"nucleus": "193Ir"}, "method": {"name": "r²SCAN", "program": "dft", "known_error": "These runs use the DFT code's usual PAW data, as the ground state did."}, "notes": ["The hyperfine field rests on the calculated magnetic order, leaves out its orbital and dipolar parts, which can be as large, and isn't given as a value. It has hardly been tested at this nucleus, and may be several times off.", "Spin–orbit coupling is left out, which can move the gradients at and beside Hf and Ir. In our tests it moved some heavy elements' by next to nothing, and Bi's in Bi₂Se₃ by over half.", "The gradients are those of the magnetic state, whose order, uneven filling of the orbitals or slight distortion can give a site a gradient or an asymmetry that the structure's symmetry forbids.", "The remaining notes are on the crystal's structure and ground state.", "r²SCAN puts the magnetic metals Cr, Fe and Co too low in energy beside many of their compounds, so one that has been made can seem unstable, most of all where that element is among its competing phases.", "r²SCAN can give a metal moments that are too large, or that the real one lacks, and can choose the wrong order."], "values": {"sites": {"Ir": {"isomer_shift_mm_per_s": 1.99, "quadrupole_splitting_mm_per_s": -0.24, "Vzz_1e21_V_per_m2": -1.54, "asymmetry": 0, "Vzz_axis": "along c (towards a neighbouring Hf)", "contact_hyperfine_field_T": null}}}, "structure": {"cell": {"a": 4.533, "c": 22.29}, "sites": [["Hf", "6c", 0, 0, 0.1263], ["Hf", "6c", 0, 0, 0.3762], ["Co", "6c", 0, 0, 0.2495], ["Ir", "3a", 0, 0, 0], ["Cu", "3b", 0, 0, 0.5]], "relaxed_in": "r²SCAN", "starting_structure": "a calculated one from the Alexandria database"}, "ground_state": {"method": "r²SCAN", "program": "dft", "energy_above_hull_meV_per_atom": 23, "magnetic_order": "ferromagnetic"}, "notes_on_the_results": {"notes": ["The parameters are for atoms at rest. Velocities are for the γ ray of 73 keV. The splitting has the sign of eQVzz, for the ground level's tabulated quadrupole moment Q of +751 mb (Stone, IAEA, INDC(NDS)-0833, 2021).", "At Ir the calculation gives a contact hyperfine field of +122.9 T, counted as positive along the crystal's net spin moment.", "By Löwdin's projections in the DFT code, Ir's d orbitals hold 7.92 electrons, and dxy + dx²−y² − (dxz + dyz)/2 − dz² is −0.01, with z along the axis of Vzz. These counts move charge from anions to cations, so they compare only between sites with like neighbours, and to about 0.03 electron. A positive imbalance makes Vzz more positive, but uneven p orbitals, which aren't counted, often outweigh it.", "The isomer shift is against Ir metal, from the density at the nucleus by a straight line that is fitted to the measured shifts of 7 sites. So few sites make the known error itself unsure, and five of them are complex ions, which we calculated in salts of our own choice."]}, "run_times": {"this_property": ["r²SCAN single point with electric field gradients (8 atoms, 2,916 k-points, spin-polarised): 81 s on 16 vCPUs (Intel Xeon).", "r²SCAN single point with electric field gradients on a coarser k-mesh as a check (8 atoms, 1,372 k-points, spin-polarised): 1.8 min on 16 vCPUs (Intel Xeon).", "r²SCAN single point (8 atoms, 864 k-points, spin-polarised): 39 s on 16 vCPUs (AMD EPYC).", "Together these used 61 vCPU-minutes."]}}